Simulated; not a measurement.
{"formula": "Hf2MnRu", "space_group": "P4/mmm", "property": "Mössbauer parameters", "of": {"nucleus": "99Ru"}, "method": {"name": "r²SCAN", "program": "dft", "known_error": "In our tests its isomer shifts missed 11 measured ones by 0.06 mm/s on average, of a range of 1.9."}, "notes": ["The parameters are for atoms at rest. Velocities are for the γ ray of 89.4 keV. The coupling is eQVzz, for the excited level's tabulated quadrupole moment Q of +231 mb (Stone, IAEA, INDC(NDS)-0833, 2021).", "The hyperfine field rests on the calculated magnetic order, leaves out its orbital and dipolar parts, which can be as large, and isn't given as a value. In our tests on two oxides, with parallel spins, it was 0.9 and 2.9 times the measured one.", "The isomer shift is against Ru metal, from the density at the nucleus by a straight line that is fitted to the measured shifts of 11 sites. Four of those are complex ions, which we calculated in salts of our own choice. We haven't compared this nucleus's calculated couplings with measured ones.", "Spin–orbit coupling is left out, which can move the gradients at and beside Hf. In our tests it moved some heavy elements' by next to nothing, and Bi's in Bi₂Se₃ by over half.", "The gradients are those of the magnetic state, whose order, uneven filling of the orbitals or slight distortion can give a site a gradient or an asymmetry that the structure's symmetry forbids.", "The remaining notes are on the crystal's structure and ground state.", "r²SCAN can give a metal moments that are too large, or that the real one lacks, and can choose the wrong order."], "caution": "The crystal's structure or ground state is in some doubt; see the notes after the results.", "structure": {"cell": {"a": 4.601, "c": 3.189}, "sites": [["Hf", "2e", 0, 0.5, 0.5], ["Mn", "1a", 0, 0, 0], ["Ru", "1c", 0.5, 0.5, 0]], "relaxed_in": "r²SCAN", "starting_structure": "a calculated one from the Alexandria database"}, "values": {"sites": {"Ru": {"isomer_shift_mm_per_s": 0.06, "quadrupole_coupling_mm_per_s": -0.25, "Vzz_1e21_V_per_m2": -3.19, "asymmetry": 0, "Vzz_axis": "along c", "contact_hyperfine_field_T": null}}}, "ground_state": {"method": "r²SCAN", "program": "dft", "energy_above_hull_meV_per_atom": 85, "magnetic_order": "antiferromagnetic"}, "notes_on_the_results": {"notes": ["At Ru the calculation gives a contact hyperfine field of zero.", "By Löwdin's projections, Ru's d orbitals hold 7.41 electrons, and dxy + dx²−y² − (dxz + dyz)/2 − dz² is −0.02, with z along the axis of Vzz. These counts move charge from anions to cations, so they compare only between sites with like neighbours, and to about 0.03 electron. A positive imbalance makes Vzz more positive, but uneven p orbitals, which aren't counted, often outweigh it.", "The remaining notes are on the crystal's structure and ground state.", "Against the structure on which the magnetic orders were first compared, the lowest one's relaxation strains the crystal by up to 1.5%."]}, "run_times": {"this_property": ["r²SCAN single point with electric field gradients, 2 runs (8 atoms, spin-polarised): 19 s (1,372 k-points) and 38 s (2,916 k-points) on 16 vCPUs (AMD EPYC).", "r²SCAN single point (8 atoms, 648 k-points, spin-polarised): 33 s on 4 vCPUs (AMD EPYC).", "Together these used 17 vCPU-minutes."]}}